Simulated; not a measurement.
{"film": "amorphous Ga–Zn oxide (Ga:Zn = 1:1)", "defect": "one H in an oxygen vacancy", "method": "Plane-wave PAW DFT in VASP 6.6.1, with the potentials In_d, Ga_d_GW, Zn, O and H, at 450 eV, in a periodic amorphous cell of about 72 metal atoms, made self-consistent at the one k-point (¼, ¼, ¼). Each run begins with a rough one in PBEsol, which in a charged cell gives a BRMIX warning, as it starts from neutral atoms. Every run is a single point at a structure that r²SCAN relaxed in our DFT code, in a cell that a learned potential had quenched. A defect's structure is a minimum from a search about one site. It needn't be the lowest there, nor its charge the stable one. The cell has one defect for about 100 O, and a uniform background cancels any charge. Its O are matched to the perfect film's by the least movement, which also names any vacant site, and a distance from the defect is from the nearest of that site and its H. r²SCAN and LAK are meta-GGAs, and HSE06 is a screened hybrid. A shift is a core electron's binding energy, as XPS sees it, less its element's mean in the perfect cell. An initial-state shift has no hole, and is that of the depth of r²SCAN's 1s level, for the metals too. A shift with the hole comes from the cost in total energy of taking an electron from one atom's O 1s, In 3d, Ga 2p or Zn 2p shell and out of the cell, while the valence electrons relax, without spin, and the atoms and the other core electrons are held. That cost less the 1s level's depth is set against its mean over eight O, or two atoms of that metal, drawn at random from the perfect cell, and the difference is added to the initial-state shift. A defect's cell is aligned with the perfect one on the levels of the half of the atoms that lie furthest from the defect. The atoms described are any hydroxyl's O, the nearest metal to any H on metal and, where electrons are trapped, the nearby metal or pair of metals whose spheres gain most s electrons in r²SCAN. Beside an H, those must also match the metals that hold the electrons in our DFT code. If that leaves no O or no metal, the most changed one is added, which is that within 4 Å whose 1s level the defect moves most, up or down. In, Ga and Zn count as bonded to O within 2.65, 2.35 and 2.5 Å, and to H within 2.45, 2.2 and 2.25, and H to O within 1.3.", "film's_making": "The film is modelled by 8 cubic, periodic and stoichiometric cells of 162 atoms, with no surface and no hydrogen of their own. A learned potential cooled each from a melt, at 10 K/ps from 1,900 to 700 K, at no pressure. r²SCAN relaxed the cells to zero pressure, though a cube keeps a shear stress of about 1 GPa, and aged them: it put a vacancy (neutral, and +2) or a proton at each O, or a hydride beside each metal atom, relaxed, undid that and relaxed again, and kept any form that was over 0.04 eV lower with no O–O or metal–metal bond. A wider search can still find lower ones. A sputtered or ALD film isn't made so, and its structure may differ.", "known_errors": "An initial-state shift can have the wrong sign beside a defect: in our first 450 or so defects, r²SCAN's hole added 0.4 to 1.0 eV at a hydroxyl, and took 0.3 to 1.0 eV from a metal with trapped electrons, 0.2 ± 0.1 from a hydride's metal and 0.1 ± 0.2 from an O beside a vacancy. Beside a charged defect that was alone, with no free carriers, the shifts would be roughly 0.2 eV higher for each positive charge and lower for each negative one, which can be 100% of them, and that isn't added. The few drawn atoms leave the zero of the shifts with a hole unsure by about 0.04 eV, or 8% of a shift of 0.5 eV. In five defects' cells, a cutoff of 600 eV or four k-points moved r²SCAN's shifts by at most 0.01 eV, or 2% of their mean size. Between gases, such shifts were within about 5% of those of PySCF with all electrons, though each metal had only two or three gases. No larger cell was tried, and no second code has repeated a film.", "lab_check": "Against hydroxyls' measured O 1s shifts in eight crystalline hydroxides and oxyhydroxides, r²SCAN's were 14% (0.16 eV) off on average, mostly too small, which passes our bar of 25%. LAK's and HSE06's were 12% off. In amorphous InGaZnO₄, ZnGa₂O₄ and ZnAl₂O₄, seven separations of O 1s from a metal's line, less the same in that metal's own oxide, were 92% (0.23 eV) off in r²SCAN, which misses that bar, though the sources themselves scatter by 0.1 to 0.3 eV. The shifts of metal–metal bonds in GaSe and InSe had the right sign and were 33% too small, but are too few for a test. No shift at a vacancy or a hydride was checked.", "series": "XPS shifts: single H atoms in oxygen vacancies in amorphous Ga–Zn oxide (Ga:Zn = 1:1)", "cell": {"name": "cell 3, site 89", "atoms_with_no_defect": "Ga36 Zn36 O90", "side_Å": 12.71, "film's_density_g/cm³": 5.17}, "charge": "−1", "hydrogen_is": "H on metal", "metals_about_the_vacant_site_in_the_perfect_film": "GaZn3", "atoms_within_4_Å_of_the_defect_or_described_below,_by_their_numbers_in_this_cell,_xyz_in_Å": "the vacant site: 0.12 0.26 -0.10; H 161: 0.00 0.00 0.00; Ga 14: -0.81 -0.96 0.93; Zn 60: 1.95 2.01 0.23; Zn 58: -0.53 2.73 0.05; Zn 36: 0.34 -0.21 -2.73; Ga 16: -2.50 0.25 -1.15; O 145: -1.45 -0.89 -2.19; O 154: -2.64 -0.82 0.44; O 141: -0.49 -0.61 2.72; O 120: 1.89 1.06 1.96; O 107: -0.50 -2.77 0.39; O 108: -2.12 1.95 -0.68; O 147: 1.43 -1.73 -1.88; O 95: -1.02 2.07 1.94; Ga 1: 0.30 1.12 2.82; O 153: 3.20 0.61 -0.26; Ga 21: 1.27 -2.83 -0.40; O 73: 0.00 1.62 -3.01; Zn 45: 2.89 -0.54 1.38; O 83: 2.17 -2.27 1.07; Zn 42: 3.27 -0.72 -1.61", "about_this_form": ["A wider search in r²SCAN has since found a lower form at this site and charge.", "Its H is bonded as at charge +1, and metals nearby trap the two further electrons. Except in Ga-rich films with no In, such forms nearly always lie over their site's form at +1 in HSE06, even with the Fermi level at the conduction edge.", "The film doesn't go back once this defect is undone, so its changes include a lasting rearrangement."], "atoms": [{"line": "O 1s of atom 141", "is": "the most changed O within 4 Å", "neighbours_(and_how_many_O_each_metal_has)": "Ga at 1.86 Å (3 O), Ga at 1.91 Å (4 O), Zn at 1.98 Å (4 O)", "from_the_defect_Å": 2.84, "in_the_perfect_film": "Ga at 1.80 Å (4 O), Zn at 1.90 Å (4 O), Ga at 1.95 Å (5 O)", "moved_from_there_Å": 0.28, "initial-state_shift_in_r²SCAN_eV": 0.38, "of_which_the_change_from_the_perfect_film_eV": 0.59, "shift_with_the_hole_eV": {"r²SCAN": 0.29, "LAK": 0.33, "HSE06": 0.32}}, {"line": "Ga 2p of atom 14", "is": "the nearest metal to an H on metal", "neighbours": "O at 1.86, 1.90 and 1.91 Å; H at 1.56 Å; nearest metal Ga at 2.93 Å", "from_the_defect_Å": 1.56, "in_the_perfect_film": "O at 1.80, 1.83, 1.90 and 1.91 Å; nearest metal Ga at 2.95 Å", "moved_from_there_Å": 0.04, "initial-state_shift_in_r²SCAN_eV": 0.62, "of_which_the_change_from_the_perfect_film_eV": 0.4, "shift_with_the_hole_eV": {"r²SCAN": 0.54, "LAK": 0.55, "HSE06": 0.56}}, {"line": "Zn 2p of atom 60", "is": "a metal with a share of the trapped electrons", "neighbours": "O at 1.94 and 1.98 Å; nearest metal Zn at 2.58 Å", "from_the_defect_Å": 2.56, "in_the_perfect_film": "O at 1.91, 1.92, 1.96 and 2.31 Å; nearest metal Zn at 2.63 Å", "moved_from_there_Å": 0.42, "s_electrons_gained_in_r²SCAN": 0.08, "initial-state_shift_in_r²SCAN_eV": 1.27, "of_which_the_change_from_the_perfect_film_eV": 1.02, "shift_with_the_hole_eV": {"r²SCAN": 0.6, "LAK": 0.59, "HSE06": 0.59}}], "other_atoms_within_4_Å": {"columns": "the atom (and its neighbours), its distance from the defect in Å, its initial-state shift in r²SCAN, and the change in that from the perfect film, in eV", "rows": ["Zn 58 (3 O, was 4 O) 2.56 0.92 0.90", "Zn 36 (4 O) 2.68 0.54 0.43", "Ga 16 (4 O) 2.76 -0.05 0.02", "O 145 (Ga2Zn) 2.78 0.17 0.18", "O 154 (Ga3) 2.80 0.71 0.04", "O 120 (GaZn2) 2.84 -0.46 0.21", "O 107 (Ga3) 2.84 0.83 0.03", "O 108 (GaZn2) 2.87 -0.53 -0.04", "O 147 (GaZn3) 2.92 0.72 -0.21", "O 95 (Ga2Zn) 2.96 0.01 0.20", "Ga 1 (4 O, was 5 O) 3.05 0.04 0.19", "O 153 (Zn4) 3.10 -0.27 0.05", "Ga 21 (4 O) 3.13 0.39 0.02", "O 73 (GaZn2) 3.21 -0.37 0.01", "Zn 45 (4 O) 3.24 -0.19 0.15", "O 83 (GaZn2) 3.32 -0.16 0.05", "Zn 42 (4 O) 3.63 0.07 0.12"]}, "initial-state_shifts_in_r²SCAN_of_the_cell's_89_O": {"mean_change_from_the_perfect_film_of_the_11_within_4_Å_eV": 0.1, "greatest_eV": {"here": 1.1, "at_the_same_sites_in_the_perfect_film": 1.06}, "number_over_+0.8_eV": {"here": 3, "at_the_same_sites_in_the_perfect_film": 5}}, "rough_addition_to_the_shifts_beside_the_defect_if_it_were_alone,_with_no_background_or_free_carriers,_as_a_point_charge_in_the_film's_calculated_static_permittivity_eV": -0.24, "mean_seconds_for_one_hole_on_16_vCPUs,_with_the_last_two_starting_from_r²SCAN's_orbitals": {"the start in PBEsol": 359, "r²SCAN": 426, "LAK": 418, "HSE06": 3107}, "run_times": ["r²SCAN ground state, with core levels and field gradients, in VASP, 2 runs (162 atoms): 385 to 538 s each on 16 vCPUs (AMD EPYC, Intel Xeon).", "single points with a core hole in r²SCAN, then LAK, then HSE06, in VASP, 3 runs (162 atoms): 2,800 to 6,690 s each on 16 vCPUs (AMD EPYC, Intel Xeon).", "LAK ground state, with core levels and field gradients, in VASP (162 atoms): 597 s on 16 vCPUs (AMD EPYC).", "HSE06 ground state, with core levels and field gradients, in VASP (162 atoms): 2,454 s on 16 vCPUs (AMD EPYC)."]}